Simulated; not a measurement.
{"formula": "Ag3NbSe2S2", "space_group": "Cmm2", "property": "point defect", "of": {"defect": "Ti on Nb's site"}, "method": {"name": "r²SCAN+rVV10 supercell at one k-point, searched from several starting structures in PBEsol, corrected for its size, and set against HSE06's band edges", "program": "VASP 6.6.1, with our DFT code for the band edges and the permittivity, and pydefect 0.10.1 for the correction", "known_error": "Twenty-four acceptors' levels were 0.26 eV from measured ones on average, and mostly too deep; formation energies were 0.5 eV off for Schottky and Frenkel pairs, nearly all in halides, and a like calculation of neutral oxygen vacancies was 0.8 eV off."}, "notes": ["Charges from +3 to −1 were calculated, in a supercell of 48 atoms whose images lie 10.7 Å apart. There, at one mean-value k-point, away from Γ, VASP relaxed 15 defect structures with PBEsol, and then, with r²SCAN+rVV10, the best at each charge that the defect held. A relaxation stops, often at its first step in the second functional, once it is predicted to gain under 4 meV more in the first or 8 meV in the second, and that gain is counted. One that runs out of steps may have up to 50 meV left. The size correction (after Kumagai and Oba) uses a static permittivity of 5.5 to 5.7 by axis.", "Where Ti has a partly filled d or f shell, its levels are less sure, since r²SCAN misplaces such a shell.", "The remaining notes are on the crystal's structure and ground state.", "r²SCAN+rVV10 puts Cu's and Ag's filled d levels too high, so such a compound's gap is typically 0.6 to 1.1 eV too narrow, and can close."], "caution": "Some of these results are doubtful; see the notes after them.", "structure": {"cell": {"a": 8.347, "b": 8.773, "c": 6.051}, "sites": [["Ag", "2a", 0, 0, 0], ["Ag", "4c", 0.25, 0.25, 0.4981], ["Nb", "2a", 0, 0, 0.4995], ["Se", "4d", 0.2452, 0, 0.7348], ["S", "4e", 0, 0.2163, 0.2748]], "relaxed_in": "r²SCAN+rVV10", "starting_structure": "a calculated one from the Open Quantum Materials Database"}, "values": {"host_band_gap_eV": 2.28, "stable_charges": [0, -1], "transition_levels": [{"charges": "0/-1", "above_valence_band_eV": 0.29, "below_conduction_band_eV": 1.99, "kind": "probably a shallow acceptor"}], "formation_energy_with_fermi_level_at_valence_band_top_eV": {"0": 1.02, "-1": 1.32}, "formation_energy_with_fermi_level_in_mid_gap_eV": 0.18, "growth_for_these_energies": {"favours_the_defect": "most", "chemical_potentials_from_elements_at_0_K_eV": {"Ti": -4.08, "Nb": -3.23}, "in_equilibrium_with": ["the phases into which the crystal would decompose, in its place", "solid AgSe₂ (structure by analogy)", "solid Ag₂Se from the Materials Project", "solid AgNb₃S₆ (structure by analogy)", "solid TiS₂ from the Materials Project"]}, "unpaired_electrons": {"0": 1, "-1": 0}}, "ground_state": {"method": "r²SCAN+rVV10", "program": "our DFT code", "energy_above_hull_meV_per_atom": 60, "magnetic_order": "none"}, "notes_on_the_results": {"notes": ["Aligned by the mean electrostatic potential, HSE06's valence-band top lies 0.34 eV below r²SCAN+rVV10's, and its conduction-band bottom 0.30 eV above r²SCAN+rVV10's, whose gap is 1.64 eV with the supercell's settings. Unless it is said below, a deep level stays put while those edges move, so its depth changes by that edge's shift.", "At a charge of 0 the hole has a wide orbital made of the band's own states, so that hole's energy is counted from the valence-band top, and moves with it from r²SCAN to HSE06.", "At a charge of −1, it has 2 S at 2.32 Å and 2 Se at 2.48 Å, where Nb had 2 S at 2.33 Å and 2 Se at 2.49 Å. At a charge of 0, with one unpaired electron, it has 2 S at 2.30 Å and 2 Se at 2.47 Å, where Nb had 2 S at 2.33 Å and 2 Se at 2.49 Å.", "These energies put the crystal 60 meV per atom above its competing phases of other formulas, so it is taken as level with them, which narrows the chemical potentials' range or fixes them.", "The following capture's numbers are only for information, and aren't settled, since a carrier has a wide orbital, which so small a cell confines. At a charge of 0 the defect can capture an electron from the conduction-band bottom, which frees 1.99 eV. The atoms then move, by 0.8 amu^½ Å in mass-weighted distance, and give 0.03 eV to phonons, so the emission peaks at 1.96 eV. They relax too little within the cell for the phonons' energy to be told from noise, but by a classical estimate the band is 0.09 eV wide at half its height at 300 K. As it came, that energy is 29 meV, for a Huang–Rhys factor of 1.0, which is only for information. The two states' parabolas cross 32.7 eV up, which is the classical barrier to capture without light. Any error in HSE06's gap passes into these energies.", "With the Fermi level at the valence-band top, the formation energy is 1.23 eV at a charge of +1. By these runs that charge is never stable, and in a larger cell the defect may not keep it.", "With the Fermi level less than 0.97 eV below the conduction-band bottom its energy is below zero, so it would form until it had pushed the Fermi level back. No growth is in equilibrium with so unstable a crystal. Its own atoms' chemical potentials are on average 0.06 eV higher than those that are used, and one element's may be many times that, which would shift the formation energies, but not the levels.", "The level (0/−1) is probably shallow, since nearly all of its depth is the correction for the cell's size. Only the nearest neighbours are listed, so longer bonds may be left out."]}, "run_times": {"this_property": ["Our DFT code, r²SCAN single point, 2 runs (8 atoms): 8 s (48 k-points) and 15 s (180 k-points) on 4 vCPUs (AMD EPYC).", "Our DFT code, r²SCAN single point with band energies, 3 runs (8 atoms, 48 k-points): from 15 s (bands at 7 k-points) to 20 s (bands at 70 k-points) on 4 vCPUs (AMD EPYC), summing to 52 s.", "Our DFT code, HSE06 single point with band energies (8 atoms, 54 k-points, bands at 4 k-points): 70 s on 16 vCPUs (AMD EPYC).", "Our DFT code, r²SCAN single point with band energies (8 atoms, 108 k-points, bands at 4 k-points): 11 s on 4 vCPUs (AMD EPYC).", "Our DFT code, r²SCAN DFPT Γ-point phonons, permittivity and Born charges with their ground state (8 atoms, 105 k-points, further k-points of its own for the field's response): 35 s on 16 vCPUs (AMD EPYC).", "pydefect, finite-size charge corrections, 19 runs: 2 to 3 s each on 4 vCPUs, summing to 39 s.", "Its runs, timed or not, include those on the perfect crystal, and any on an element, but not those behind its hull of competing phases."]}}